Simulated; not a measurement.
{"formula": "Cu2MgGeSe4", "space_group": "I-42m", "property": "barrier to an ion's migration", "of": {"ion": "Cu", "charge": 1, "mechanism": "vacancy", "path": "the easiest that leads in all three directions"}, "method": {"name": "r²SCAN in a supercell, on paths from nudged elastic bands in the learned potential PET-MAD", "program": "The DFT code, with UPET 0.3.1 and ASE 3.30 for the paths", "known_error": ""}, "notes": ["The barrier is the least energy, above the lowest form of one isolated vacancy, at which the hops that were found join into one network in three directions. The energy to make the vacancy, its binding to other defects, and zero-point motion are left out.", "The supercell has 64 atoms and repeats every 11.4 Å, with the crystal's lattice held. The vacancy is made by removing Cu⁺, against a uniform background charge, so no polaron goes with it.", "The potential's own figures and the neighbours at the saddle come from structures that the learned potential PET-MAD relaxed and DFT didn't. The potential was trained on r²SCAN, and has no notion of charge.", "The search follows a limited number of forms and hops, and can miss a lower path.", "Fixed settings of the search for hops, unless a run says otherwise: BFGS relaxes the defect's forms to 0.015 eV/Å or for 150 steps, whichever comes first. Each hop is first relaxed halfway along, in up to 5 of the roomiest ways past the atoms in between. Only hops that may bear on a barrier, and a few more, get a band, by one of those ways. Another way gets one only if its middle lies below that band's top, so a lower way can be missed. A band starts with 5 to 9 images between its ends, and has springs of 1 eV/Å² and the improved tangent. FIRE moves it to 0.3 eV/Å or for 25 steps, and then, with its top image climbing and looser limits for the others, to 0.04 eV/Å or for 80 steps. A band that passes a resting place is split there. A top image that hasn't settled is then moved on its own, by BFGS. A hop is given up if its ends relax to other places, if over 0.12 eV/Å is left on its top image, or if an atom jumps over 2.2 Å between images. In a larger cell BFGS relaxes each form and saddle to 0.01 eV/Å or for 110 steps, with a saddle kept from moving along its unstable mode, or along its band if none is found. It counts as lost there if its fastest atom's distance to one of its 4 nearest neighbours changes by over 0.3 Å. Any band still running 120 minutes into the search is stopped, and so is any relaxation at 180 minutes.", "Fixed settings of the denser bands in PET-MAD: up to 12 hops that still have no saddle, and may decide the easiest path or the barrier that was asked for, get such bands from two starts, and keep the lower. Those have 7 to 35 images between their ends, whatever number the run has set, and springs of 5 eV/Å². FIRE moves them whole for up to 250 steps, and only then do their top images climb, by BFGS. They are given up 220 minutes into the search, and in this potential the search's other two limits on time are 180 minutes longer than usual.", "Fixed settings of DFT's correction of a hop: it takes up to 10 quasi-Newton steps, which start from the potential's force constants and move no atom over 0.2 Å. They end once the next is predicted to change the energy by under 0.02 eV, or 0.06 after the last that is allowed, and that change is added. A saddle whose first forces reach 0.15 eV/Å (rms) is also tested by a step off it, if any step is left.", "The remaining notes are on the crystal's structure and ground state.", "r²SCAN puts Cu's and Ag's filled d levels too high, so such a compound's gap is typically 0.6 to 1.1 eV too narrow, and can close."], "caution": "Some of these results are doubtful; see the notes after them.", "structure": {"cell": {"a": 5.72, "c": 11.06}, "sites": [["Cu", "4d", 0, 0.5, 0.25], ["Mg", "2a", 0, 0, 0], ["Ge", "2b", 0, 0, 0.5], ["Se", "8i", 0.2357, 0.2357, 0.3678]], "relaxed_in": "r²SCAN", "starting_structure": "a calculated one, made by putting other elements into a structure from the Materials Project or the Crystallography Open Database and relaxing it with the learned potential PET-OMat"}, "values": {"barrier_in_all_three_directions_eV": 1.12, "hops_calculated_in_DFT": [{"between": "two Cu sites", "length_Å": 5.53, "direction": "along c", "saddle_above_the_lowest_form_eV": 1.03}, {"between": "two Cu sites", "length_Å": 4.04, "direction": "along ⟨110⟩", "saddle_above_the_lowest_form_eV": 1.12}], "neighbours_of_the_moving_ion": {"at_the_limiting_saddle": "3 Se at 2.28 to 2.46 Å and 1 Ge at 2.78 Å", "nearest_other_atom_there": "Se at 3.24 Å", "nearest_Se_there_had_they_not_moved": "2.05 to 2.55 Å", "nearest_Se_when_it_is_on_its_lattice_site": "4 at 2.41 Å"}, "by_the_learned_potential_alone": {"barrier_in_all_three_directions_without_size_correction_eV": 1.09, "energies_along_the_limiting_hop_without_size_correction_eV": [0.0, 0.19, 0.58, 0.99, 1.09, 1.0, 0.59, 0.2, 0.0], "limiting_hop_bows_by_Å": 0.9}}, "ground_state": {"method": "r²SCAN", "program": "dft", "energy_above_hull_meV_per_atom": 18, "magnetic_order": "none"}, "notes_on_the_results": {"notes": ["For the vacancy and the saddle, DFT's energy is that of a structure which the potential relaxed and DFT didn't, since DFT's forces on it were already small.", "The barrier isn't corrected for the strain between the defect and its periodic copies, which is often worth 0.1 eV. The potential's correction, from a cell of 320 atoms (21.2 Å), wasn't applied, since not every form and saddle could be followed into that cell.", "On the potential's vacancy and saddle, r²SCAN found forces of 0.04 eV/Å (rms), for which the change from relaxing, under 0.02 eV, was only estimated.", "Of 3 candidate hops, the potential has a finished band for each. With no correction for the cell's size, it has the limiting hop's top at 1.09 eV. The lowest hop that this calculation left to the potential is one of 5.72 Å along a, with its top at 1.38 eV.", "The easiest path, which crosses the crystal along c, takes 1.03 eV, by a calculation that rests partly on structures which only the potential relaxed.", "In the supercell the potential has 0.99 eV for the saddle that limits its own easiest path, and on the same structures, with no atom moved, a second potential, PET-OMat, has 0.98 eV."]}, "run_times": {"this_property": ["The learned potential PET-MAD, relaxations and nudged elastic bands for a vacancy's hops, then single points of the smaller cell in PET-OMat (63 atoms, at least 3 paths, minima and saddles relaxed again with 319 atoms): 2.3 min on 16 vCPUs (Intel Xeon).", "The learned potential PET-MAD, finite-difference Hessian to precondition DFT's steps, 3 runs (63 atoms): 32 to 53 s each on 4 vCPUs, summing to 2.2 min.", "r²SCAN single point (63 atoms, 4 k-points, charged cell): 85 s on 4 vCPUs (Intel Xeon).", "r²SCAN single point, 3 runs (63 atoms, 4 k-points, charged cell): 22 to 31 s each on 16 vCPUs (Intel Xeon), summing to 78 s.", "Together these used 72 vCPU-minutes."]}}